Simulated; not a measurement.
{"formula": "La6RhTe2", "space_group": "P-62m", "property": "plasma frequency and Fermi velocity", "method": {"name": "r²SCAN+rVV10", "program": "The DFT code and BoltzTraP2 26.3.1", "known_error": "In our tests on 28 metals, its plasma frequencies missed the measured ones by 13% in the median and were mostly too high, most of all in the magnets Fe and FeSn, at 1.7 and 2.6 times the measured."}, "notes": ["BoltzTraP2 interpolated the bands from 459 irreducible k-points. The sums over the Fermi surface are at 300 K, without spin–orbit coupling. The plasma frequency is Drude's, unscreened. All electrons are taken to have one mean free path λ, which isn't calculated. Correlations that make electrons heavier are left out.", "These are the figures of the magnetic order that is given, and can change much with that order."], "caution": "The crystal's structure or ground state is in some doubt; see the notes after the results.", "structure": {"cell": {"a": 8.815, "c": 4.052}, "sites": [["La", "3f", 0.4143, 0, 0], ["La", "3g", 0.7598, 0, 0.5], ["Rh", "1a", 0, 0, 0], ["Te", "2d", "1/3", "2/3", 0.5]], "relaxed_in": "r²SCAN+rVV10", "starting_structure": "a calculated one from the Alexandria database"}, "values": {"plasma_frequency_eV": 2.13, "rms_fermi_velocity_1e5_m_per_s": 2.67, "resistivity_times_mean_free_path_1e-16_ohm_m2": 30.9, "lowest_plasma_frequency_eV": 1.75, "highest_plasma_frequency_eV": 2.73, "resistivity_times_mean_free_path_along_best_axis_1e-16_ohm_m2": 20.3, "resistivity_times_mean_free_path_along_worst_axis_1e-16_ohm_m2": 41.8, "spin_polarisation_of_current_percent": 22}, "ground_state": {"method": "r²SCAN+rVV10", "program": "dft", "energy_above_hull_meV_per_atom": 13, "magnetic_order": "ferromagnetic", "kind_of_order_is_decided_in_this_method": false}, "notes_on_the_results": {"notes": ["The plasma frequency is 1.75 eV in the ab plane and 2.73 along c, with a root mean square of 2.13.", "The resistivity times λ is 41.8 × 10⁻¹⁶ Ω m² in the ab plane and 20.3 along c, with a harmonic mean of 30.9.", "The mean plasma frequency is 1.66 eV for the majority spin and 1.33 eV for the minority spin, which add in squares. In these sums the two spins have 0.39 and 0.34 states per eV and atom, with root-mean-square velocities of 2.86 and 2.43 × 10⁵ m/s. With one relaxation time, the current's spin polarisation is 22%, in favour of the majority spin.", "The remaining notes are on the crystal's structure and ground state.", "Learned potentials relaxed some other structures of this formula and put them higher, and DFT didn't calculate them, so one may still be lower.", "The magnetic order is undecided, since the lowest states are too close to rank with confidence. DFT often gives a metal weak moments that the real one lacks, so this one's may not be real."]}, "run_times": {"this_property": ["r²SCAN+rVV10 single point with band energies, 7 runs (9 atoms, 432 k-points, spin-polarised): from 56 s (bands at 90 k-points) to 1.9 min (bands at 320 k-points) on 16 vCPUs (AMD EPYC), summing to 10 min.", "BoltzTraP2, band interpolation and Boltzmann transport, 4 runs (9 atoms): from 6 s (15 bands, 42 irreducible k-points) to 8 s (16 bands, 459 irreducible k-points) on 4 vCPUs (AMD EPYC), summing to 26 s.", "Together these used 2.8 vCPU-hours."]}}